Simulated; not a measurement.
{"formula": "SrBiTeO6", "space_group": "P-31c", "property": "electronic permittivity and Born charges", "method": {"name": "HSE06 perturbation theory, with the ions held, on the structure from r²SCAN, in its magnetic order", "program": "dft", "known_error": "In our tests of HSE06 on 15 magnetic insulators, beside four in which it gave no value or didn't finish, the electronic permittivity was typically 6% from the measured one, and no crystal's mean error was much over 10%, except in two compounds of Eu, whose values were 20 and 51% too high."}, "notes": ["HSE06, or a U, can also open a gap in a crystal that is really a metal, and an insulator's response then doesn't apply to it.", "The indices and the reflectance, at normal incidence, hold well below the gap and above the vibrations, and the polarisability is by Clausius and Mossotti's relation. A single permittivity is a mean over directions, and the single index and the reflectance follow from the mean electronic permittivity. The principal indices are listed lowest first, and the birefringence is their spread.", "Tensors have x along a and y in the plane of a and b, and a Born tensor is that of the atom at its site's listed position, with a row for each direction of the field.", "The structure's stability wasn't tested in HSE06.", "The remaining notes are on the crystal's structure and ground state.", "Without a U, r²SCAN can turn an insulating oxide or halide with moments into a metal.", "r²SCAN can give a metal moments that are too large, or that the real one lacks, and can choose the wrong order.", "By the formula's charges, its Bi or Te has a partly filled s shell, so in the real crystal those ions may split into two valences, and have no moments. In our tests the lowest forms of BaBiO₃, SrBiO₃ and BiO₂ had two Bi sites and no moments."], "caution": "Some of these results are doubtful; see the notes after them.", "values": {"electronic_permittivity": 3.94, "refractive_index": 1.98, "principal_refractive_indices": [1.728, 2.101, 2.101], "birefringence": 0.374, "reflectance_below_the_gap": 0.109, "electronic_polarisability_Å3_per_formula_unit": 16.6, "electronic_permittivity_tensor": [[4.42, 0, 0], [0, 4.42, 0], [0, 0, 2.98]], "born_charges_e": [{"site": "Sr", "mean": 2.73, "tensor": [[2.53, 0.11, 0], [-0.11, 2.53, 0], [0, 0, 3.13]]}, {"site": "Bi", "mean": 4.44, "tensor": [[5.37, 0, 0], [0, 5.37, 0], [0, 0, 2.58]]}, {"site": "Te", "mean": 4.97, "tensor": [[6.16, 0, 0], [0, 6.16, 0], [0, 0, 2.58]]}, {"site": "O", "mean": -2.02, "tensor": [[-2.61, -0.75, -0.05], [-0.42, -2.07, -0.44], [0.28, -0.43, -1.38]]}]}, "structure": {"cell": {"a": 5.583, "c": 10.432}, "sites": [["Sr", "2b", 0, 0, 0], ["Bi", "2c", "1/3", "2/3", 0.25], ["Te", "2d", "2/3", "1/3", 0.25], ["O", "12i", 0.0405, 0.3911, 0.6432]], "relaxed_in": "r²SCAN", "starting_structure": "a calculated one from the Alexandria database"}, "ground_state": {"method": "r²SCAN", "program": "dft", "energy_above_hull_meV_per_atom": 68, "magnetic_order": "ferromagnetic", "kind_of_order_is_decided_in_this_method": false}, "notes_on_the_results": {"notes": ["The crystal has no gap in r²SCAN, and a separate run found one of 0.36 eV in HSE06. Spin–orbit coupling, which is left out, may narrow or close this gap. In our tests on 266 insulators with bismuth, it took 0.45 eV off the gap in the median, and up to 1.7.", "Where the gap without exact exchange is narrow or closed, as it is here, HSE06's electronic permittivity can be far off. In our test on PbS, as HSE06 relaxed it, it was 24% too low.", "The remaining notes are on the crystal's structure and ground state.", "The magnetic order is undecided, since a rougher run with opposed spins, which are slight within the atomic spheres, ended near or below parallel spins and wasn't followed up."]}, "run_times": {"this_property": ["HSE06 single point (18 atoms, 48 k-points, spin-polarised): 1.8 min on 16 vCPUs (Intel Xeon).", "HSE06 DFPT permittivity and Born charges with their ground state (18 atoms, 48 k-points, further k-points of its own for the field's response, spin-polarised): 7.6 min on 32 vCPUs (Intel Xeon).", "Together these used 4.5 vCPU-hours."]}}